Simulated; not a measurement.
{"formula": "V2WRu5", "space_group": "Pbam", "property": "electric field gradients and quadrupole couplings", "method": {"name": "r²SCAN", "program": "dft", "known_error": "In our tests on 74 crystals, 83 quadrupole couplings of various elements lay typically 10% from the measured ones, and within 25% four times in five, though small ones can be far off."}, "notes": ["The gradients are for atoms at rest. Vzz is the tensor's principal value of largest size. A coupling is the size of eQVzz/h, for the isotope's tabulated quadrupole moment Q (Stone, IAEA, INDC(NDS)-0833, 2021). A site's number counts its element's sites in the structure's order.", "Spin–orbit coupling is left out, which can move the gradients at and beside W. In our tests it moved some heavy elements' by next to nothing, and Bi's in Bi₂Se₃ by over half.", "We haven't compared a gradient at W with measurement, so the known error doesn't cover it."], "caution": "Some of these results are doubtful; see the notes after them.", "values": {"sites": {"V": {"Vzz_1e21_V_per_m2": 1.99, "asymmetry": 0.68, "Vzz_axis": "at 56° to its shortest bond (to Ru)", "isotope": "51V", "quadrupole_coupling_size_MHz": 2.5, "highest_NQR_line_MHz": 0.51}, "W": {"Vzz_1e21_V_per_m2": 10.7, "asymmetry": 0.16}, "Ru1": {"Vzz_1e21_V_per_m2": 3.95, "asymmetry": 0.54, "isotope": "101Ru", "quadrupole_coupling_size_MHz": 44.0, "highest_NQR_line_MHz": 12.5}, "Ru2": {"Vzz_1e21_V_per_m2": 3.77, "asymmetry": 0.5, "isotope": "101Ru", "quadrupole_coupling_size_MHz": 42.0, "highest_NQR_line_MHz": 12.1}, "Ru3": {"Vzz_1e21_V_per_m2": -4.34, "asymmetry": 0.65, "isotope": "101Ru", "quadrupole_coupling_size_MHz": 48.2, "highest_NQR_line_MHz": 13.5}}}, "structure": {"cell": {"a": 5.262, "b": 10.244, "c": 4.158}, "sites": [["V", "4g", 0.1538, 0.3553, 0], ["W", "2b", 0, 0, 0.5], ["Ru", "2d", 0, 0.5, 0.5], ["Ru", "4g", 0.1852, 0.1094, 0], ["Ru", "4h", 0.1343, 0.7687, 0.5]], "relaxed_in": "r²SCAN", "starting_structure": "a calculated one from the Alexandria database"}, "ground_state": {"method": "r²SCAN", "program": "dft", "energy_above_hull_meV_per_atom": 60, "magnetic_order": "none"}, "notes_on_the_results": {"notes": ["By Löwdin's projections, V's d orbitals hold 3.78 electrons, and dxy + dx²−y² − (dxz + dyz)/2 − dz² is +0.03, with z along the axis of Vzz. These counts move charge from anions to cations, so they compare only between sites with like neighbours, and to about 0.03 electron. A positive imbalance makes Vzz more positive, but uneven p orbitals, which aren't counted, often outweigh it.", "At W, Ru1, Ru2 and Ru3, a coarser mesh of k-points may change the gradient by up to a quarter, or by 0.04 × 10²¹ V/m² where it is small."]}, "run_times": {"this_property": ["r²SCAN single point with electric field gradients, 2 runs (16 atoms): 30 s (400 k-points) and 45 s (840 k-points) on 16 vCPUs (Intel Xeon).", "r²SCAN single point (16 atoms, 400 k-points): 37 s on 16 vCPUs (Intel Xeon).", "Together these used 30 vCPU-minutes."]}}